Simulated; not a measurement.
{"formula": "CaY2Te4", "space_group": "P2/m", "property": "electronic permittivity and Born charges", "method": {"name": "HSE06 perturbation theory, with the ions held, on the structure from r²SCAN+rVV10", "program": "dft", "known_error": "In our tests of HSE06 on 19 crystals without moments, the electronic permittivity was typically 2% from the measured one, and at worst 35% too low."}, "notes": ["Those differ slightly, which adds to the error of any difference between the runs, and can by itself fail a check.", "The indices and the reflectance, at normal incidence, hold well below the gap and above the vibrations, and the polarisability is by Clausius and Mossotti's relation. A single permittivity is a mean over directions, and the single index and the reflectance follow from the mean electronic permittivity. The principal indices are listed lowest first, and the birefringence is their spread.", "Tensors have x along a and y in the plane of a and b, and a Born tensor is that of the atom at its site's listed position, with a row for each direction of the field. An element's sites are numbered in the structure's order.", "The structure's stability wasn't tested in HSE06.", "The values leave out spin–orbit coupling.", "The remaining notes are on the crystal's structure and ground state.", "Without spin–orbit coupling, a narrow gap in r²SCAN+rVV10 of a compound of Sb, Te, Hg or Tl can be too wide as well as too narrow.", "With spin–orbit coupling a gap in r²SCAN+rVV10 is usually too narrow, so it needn't be nearer the real one than the gap without."], "caution": "Some of these results are doubtful; see the notes after them.", "values": {"electronic_permittivity": 6.96, "refractive_index": 2.64, "principal_refractive_indices": [2.476, 2.701, 2.732], "birefringence": 0.256, "reflectance_below_the_gap": 0.203, "electronic_polarisability_Å3_per_formula_unit": 38.0, "electronic_permittivity_tensor": [[7.45, 0, -0.12], [0, 7.29, 0], [-0.12, 0, 6.14]], "born_charges_e": [{"site": "Ca", "mean": 2.7, "tensor": [[2.22, 0, -0.19], [0, 2.3, 0], [-0.19, 0, 3.57]]}, {"site": "Y1", "mean": 3.11, "tensor": [[3.33, 0, 0.08], [0, 4.09, 0], [-0.1, 0, 1.9]]}, {"site": "Y2", "mean": 3.83, "tensor": [[4.99, 0, -0.14], [0, 4.09, 0], [0.02, 0, 2.42]]}, {"site": "Te1", "mean": -2.4, "tensor": [[-3.03, 0, 0.69], [0, -2.35, 0], [0.7, 0, -1.82]]}, {"site": "Te2", "mean": -2.42, "tensor": [[-2.24, 0, -0.57], [0, -2.89, 0], [-0.56, 0, -2.12]]}]}, "structure": {"cell": {"a": 7.498, "b": 4.386, "c": 7.654, "beta": 108.14}, "sites": [["Ca", "1a", 0, 0, 0], ["Y", "1f", 0, 0.5, 0.5], ["Y", "1g", 0.5, 0, 0.5], ["Te", "2m", 0.2474, 0, 0.7409], ["Te", "2n", 0.2597, 0.5, 0.2526]], "relaxed_in": "r²SCAN+rVV10", "starting_structure": "a calculated one from the Materials Project"}, "ground_state": {"method": "r²SCAN+rVV10", "program": "dft", "energy_above_hull_meV_per_atom": 13, "magnetic_order": "none"}, "notes_on_the_results": {"notes": ["The field's first k-mesh was too coarse, so HSE06's response is from a finer one.", "Where the gap without exact exchange is narrow or closed, as it is here, HSE06's electronic permittivity can be far off."]}, "run_times": {"this_property": ["HSE06 single point (7 atoms, 32 k-points): 26 s on 16 vCPUs (Intel Xeon).", "HSE06 DFPT permittivity and Born charges with their ground state (7 atoms, 32 k-points): 10 min on 16 vCPUs (Intel Xeon).", "r²SCAN DFPT permittivity and Born charges with their ground state (7 atoms, 32 k-points): 72 s on 16 vCPUs (Intel Xeon).", "r²SCAN DFPT permittivity and Born charges with their ground state (7 atoms, 96 k-points, 432-point k-mesh for the density and further k-points of its own for the field's response): 53 s on 16 vCPUs (AMD EPYC).", "HSE06 DFPT permittivity and Born charges with their ground state (7 atoms, 128 k-points, further k-points of its own for the field's response): 12 min on 32 vCPUs (Intel Xeon).", "Together these used 9.7 vCPU-hours."]}}